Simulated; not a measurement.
{"formula": "Hg3GeS2F6", "space_group": "P-3m1", "property": "relaxed structure and formation energy", "method": {"name": "r²SCAN+rVV10", "program": "dft", "known_error": "On layered crystals in our tests, it missed measured formation enthalpies by 0.08 eV per atom and volumes by 1.9% on average; but in 131 F-rich crystals, r²SCAN+rVV10, mostly without a U, made every volume smaller than the measured one, by 6% on average. Its competing phases and elements may have used any of our builds. Put on one zero, their energies agreed within 0.13 meV per atom in nine of ten, but about one magnetic run in fifty ended in another state."}, "notes": ["A learned potential took the relaxation's first steps, and DFT finished it. No distortion of lower symmetry was looked for, except any that an order of spins or orbitals brings, so the crystal may be unstable against one.", "The values with spin–orbit coupling rest on a further run, with no atom moved. All the others leave it out.", "The hull is built from a list of measured and predicted phases of these elements, in the same method. Most of those were relaxed by a learned potential and then loosely by DFT, which in a few left the potential's cell as it was.", "The gap of a halide in r²SCAN+rVV10 is typically 25 to 35% too narrow, by our tests."], "values": {"formation_energy_eV_per_atom": -1.682, "energy_above_hull_meV_per_atom": 55, "cohesive_energy_eV_per_atom": 3.16, "band_gap_eV": 3.39, "gap_is_direct": false, "least_direct_gap_eV": 3.74, "density_g_per_cm3": 6.62, "volume_Å3_per_atom": 17.82, "magnetic_order": "none", "formation_energy_with_spin_orbit_eV_per_atom": -1.681, "band_gap_with_spin_orbit_eV": 3.41, "least_direct_gap_with_spin_orbit_eV": 3.74, "dimensions_of_bonding": 2, "is_polar": false, "nearest_neighbours_Å": {"Ge–F": 1.8, "Hg–S": 2.36}, "neighbours": {"Hg": "2 S at 2.36 Å (180° apart)", "Ge": "6 F at 1.80 Å [GeF₆ octahedron]", "S": "3 Hg at 2.36 Å", "F": "1 Ge at 1.80 Å"}, "shortest_distances_of_other_pairs_Å": {"Hg–Hg": 3.71}, "lowest_mixture_of_other_formulas": [{"formula": "Hg2GeF6", "space_group": "P-1", "share_of_atoms": 0.75, "formation_energy_eV_per_atom": -2.133, "structure_is_by_analogy": true}, {"formula": "HgS", "space_group": "P3_221", "share_of_atoms": 0.167, "formation_energy_eV_per_atom": -0.242, "structure_is_from": "the Materials Project"}, {"formula": "S", "share_of_atoms": 0.083}], "energy_above_that_mixture_meV_per_atom": -41}, "structure": {"cell": {"a": 7.416, "c": 4.49}, "sites": [["Hg", "3e", 0.5, 0, 0], ["Ge", "1b", 0, 0, 0.5], ["S", "2d", "1/3", "2/3", 0.2223], ["F", "6i", 0.1158, 0.8842, 0.2736]], "relaxed_in": "r²SCAN+rVV10", "before_relaxation": {"source": "a calculated one, made by putting other elements into a structure from the Materials Project or the Crystallography Open Database and relaxing it with the learned potential PET-OMat", "space_group": "P-3m1", "cell": {"a": 7.542, "c": 4.971}, "sites": [["Hg", "3e", 0.5, 0, 0], ["Ge", "1b", 0, 0, 0.5], ["S", "2d", "1/3", "2/3", 0.1949], ["F", "6i", 0.1158, 0.8842, 0.2889]]}}, "notes_on_the_results": {"notes": ["The strongest bonds, judged by their lengths, form layers and separate GeF₆ groups, and the shortest contact between those is S–F at 2.80 Å.", "The formation energy is relative to solid Hg, diamond Ge, orthorhombic S₈ and F₂ molecules.", "The crystal lies 55 meV per atom above another structure of this formula, one from Alexandria in space group C2/m. That structure has a formation energy of −1.737 eV per atom and 16.6 Å³ per atom, and is listed with 12 atoms in its primitive cell. On its own mesh of k-points, that structure's gap is 3.2 eV in r²SCAN+rVV10.", "No moments survive from a start with parallel spins.", "The band gap is indirect, from M to Γ. The least direct gap lies at a point near k = (0.07, 0.07, 0). Here k is in the reciprocal axes of the conventional cell."]}, "run_times": {"relaxation_and_ground_state": ["r²SCAN+rVV10 single point, 2 runs (12 atoms, 36 k-points): 5 s (spin-polarised) and 6 s on 4 vCPUs.", "r²SCAN+rVV10 relaxation (12 atoms, 36 k-points, 7 steps): 6 s on 16 vCPUs (AMD EPYC).", "r²SCAN+rVV10 relaxation (12 atoms, 243 k-points, 2 steps): 11 s on 4 vCPUs (Intel Xeon 6975P-C).", "r²SCAN+rVV10 single point with band energies, 2 runs (12 atoms, 36 k-points): 12 s (bands at 31 k-points) and 13 s (bands at 55 k-points) on 4 vCPUs (Intel Xeon 6975P-C).", "r²SCAN+rVV10+SOC single point with band energies (12 atoms, 36 k-points, bands at 10 k-points): 18 s on 4 vCPUs (Intel Xeon 6975P-C).", "Together these used 5.9 vCPU-minutes."]}}